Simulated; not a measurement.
{"formula": "LiEuCu2F8", "space_group": "I422", "property": "magnetic ground state among collinear orders", "method": {"name": "r²SCAN+U (U = 3 eV on Cu)", "program": "dft", "known_error": "It can choose the wrong order, or give one to a crystal that really has none, and on three antiferromagnets of divalent Cu in our tests, r²SCAN with a U made the strongest coupling 1.3 to 1.9 times the measured one. Its competing phases and elements may have used any of our builds. Put on one zero, their energies agreed within 0.13 meV per atom in nine of ten, but about one magnetic run in fifty ended in another state."}, "notes": ["The moments are spins alone, and a site's is that within a sphere whose radius is about 0.4 of its atom's shortest bond.", "r²SCAN puts Eu's filled 4f levels too high, which narrows the gap of a compound of divalent Eu or closes it, and its volume can be 5% too small. It also binds trivalent Eu too weakly, by about 0.6 eV for each Eu atom beyond its usual error, in our test against measurement.", "Beside the open 4f shell of trivalent Ce, Eu or Yb, the gap in r²SCAN+U usually opens at the 4f levels, and was 4 to 8 times too narrow in our tests on five oxides."], "caution": "Some of these results are doubtful; see the notes after them.", "values": {"magnetic_order": "ferromagnetic", "kind_of_order_is_decided_in_this_method": true, "net_moment_μB_per_formula_unit": 8.0, "magnetisation_T": 0.65, "site_moments_μB": {"Eu": 5.92, "Cu": 0.79, "F": 0.04}, "list_of_orders": [{"order": "parallel spins", "energy_meV_per_magnetic_atom": 0}, {"order": "spins opposed in half of the Cu–Cu pairs at 3.73 Å and half at 5.15 Å", "energy_meV_per_magnetic_atom": 0.7}, {"order": "spins opposed in none of the Cu–Cu pairs at 3.73 Å and all at 5.15 Å", "energy_meV_per_magnetic_atom": 1.2}, {"order": "spins opposed in half of the Cu–Cu pairs at 3.73 Å and none at 5.15 Å", "energy_meV_per_magnetic_atom": 1.4}, {"order": "spins opposed in all of the Cu–Cu pairs at 3.73 Å and none at 5.15 Å", "energy_meV_per_magnetic_atom": 1.4}, {"order": "Cu opposed to Eu", "energy_meV_per_magnetic_atom": 3.2}]}, "structure": {"cell": {"a": 5.278, "c": 10.298}, "sites": [["Li", "2a", 0, 0, 0], ["Eu", "2b", 0, 0, 0.5], ["Cu", "4d", 0, 0.5, 0.25], ["F", "16k", 0.1823, 0.3146, 0.8776]], "relaxed_in": "r²SCAN+U (U = 3 eV on Cu)", "starting_structure": "a calculated one, made by putting other elements into a structure from the Materials Project or the Crystallography Open Database and relaxing it with the learned potential PET-OMat"}, "ground_state": {"method": "r²SCAN+U", "program": "dft", "energy_above_hull_meV_per_atom": 32}, "notes_on_the_results": {"notes": ["By their coarse meshes of k-points, the list's energies can be several meV off.", "Its Eu has a moment of about 6 μB, which marks it as trivalent, or nearly so. The real trivalent ion has no moment in its ground state, since its orbital moment, which is left out here, cancels its spin. r²SCAN+U also puts its one empty majority-spin 4f level at or just above the Fermi level, which closes any real gap or makes it far too narrow.", "This is the lowest state found from nine collinear starts. The list's distances and energies, per Eu or Cu atom, are from rougher runs with fewer k-points, on the structure relaxed from parallel spins. With the full k-points, and relaxed only where that promised a gain, the best other state lies 0.7 meV per Eu or Cu atom higher. The list leaves out further states, from +1.4 up.", "The electrons with a U may settle in several states, and this is the lowest that a search found in this cell."]}}